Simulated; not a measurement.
{"material": "Nb₃Ga₂ on Si(111)", "family": "metallic compounds on silicon and germanium", "design": {"semiconductor": "Si", "face": "(111)", "contact": "Nb3Ga2"}, "name": "Nb₃Ga₂ on Si(111)", "semiconductor": "Si", "semiconductor_face": "(111)", "contact": "Nb3Ga2", "contact_structure": "relaxed from COD 1523839", "contact_space_group": "P4/mbm", "spin": "none, so any magnetic order is left out", "terminating_element": null, "segregated_element": null, "method": "Periodic cells of alternating semiconductor and contact, each with two interfaces and its own orientation of the contact, which takes the strain. The learned potential PET-MAD chose each cell's endings and arrangement. Our DFT code then relaxed all but the semiconductor's middle in r²SCAN (PAW, 480 eV). A barrier joins r²SCAN's Fermi level to the bulk's HSE06 band edges through the electrostatic potential in that middle, with spin–orbit coupling in the valence edge. It and the interface energy are means of the cell's two interfaces. The interface energy is against the bulk semiconductor and the strained contact, whose strain energy is the learned potential's, at the chemical potentials given, which are in the middle of any range that is left free, and against the pure element for any added atoms. That with no reservoir has each cell at the potentials that favour it least, of those that the two crystals allow. A relaxation has settled once its forces are under 0.12 eV/Å and the next step promises under 0.03 eV, or once they are under 0.35 eV/Å and two steps have gained under 0.03 eV.", "check_against_measurements": {"summary": "This method failed its comparison with measurements on such contacts. Against published barriers of 12 compound contacts on Si and Ge, half of them sputtered nitrides and most with one reading, it was 0.30 eV off (root mean square). The difference between two contacts was 0.36 eV off, which is worse than the 0.26 eV of predicting none, and had the right sign in only 7 of 18 pairs that differ by 0.2 eV or more. Three of the nitrides, including the worst miss, had an amorphous layer at the interface, which the calculation lacks, but it fails without them too. SiGe and interface energies are unchecked. So these values are this method's, and aren't known to be a real contact's.", "properties": {}}, "notes": ["every interface is clean and at 0 K; the search lets the outer 3 to 4 Å of each crystal mix, which for a reactive metal can take up most or all of the contact, as that may be only 11 Å thick", "the search is short and can miss the lowest arrangement, and the barriers have no image lowering or band bending", "the k-mesh is shifted to leave out the zone's centre, so states at a band's very edge aren't sampled; a negative barrier means that the Fermi level lies in the band, and its size is rough", "VASP supplied the band edges' small steps from the k-mesh to the true extrema, and the spin–orbit shift"], "caution": "Some of these results are doubtful; see the notes after them.", "electron_barrier_eV": 0.39, "hole_barrier_eV": 0.73, "hse06_band_gap_eV": 1.12, "interface_energy_J_per_m2": 0.44, "interface_energy_with_no_reservoir_J_per_m2": 0.88, "values_are": "means over the cells", "cells_without_a_result": 0, "barrier_standard_error_eV": 0.1, "barrier_standard_error_is": "from the 0.14 eV by which such a contact's cells usually scatter", "chemical_potentials_against_the_elements_eV": {"Si": 0.0, "Nb": -0.37, "Ga": -0.56}, "cells": [{"contact_face": "(101)", "contact_strains_percent": [-0.7, -3.5], "area_angstrom2": 51.3, "formula": "Ga15Nb28Si66", "electron_barrier_eV": 0.46, "hole_barrier_eV": 0.66, "interface_energy_J_per_m2": 0.45, "rough_electron_barriers_at_the_semiconductors_upper_and_lower_faces_from_the_field_in_its_middle_eV": [0.55, 0.37], "depth_of_the_deepest_atom_whose_bonding_differs_from_the_bulks_angstrom": 3.9, "k_mesh": [4, 4, 1], "largest_force_eV_per_angstrom": 0.116, "relaxation_settled": true, "thickest_mixed_layer_angstrom": 2.4, "contact_atoms": 43, "contact_atoms_over_3.6_angstrom_from_the_semiconductors": 21, "structure_from_the_learned_potential": {"lattice_angstrom": [[0.0, 6.662, 0.0], [-7.693, 0.0, 0.0], [-1.359, -1.047, 39.235]], "species": ["Nb", "Nb", "Ga", "Nb", "Ga", "Nb", "Nb", "Si", "Nb", "Si", "Nb", "Si", "Nb", "Si", "Si", "Si", "Si", "Si", "Si", "Si", "Si", "Si", "Si", "Si", "Si", "Si", "Si", "Si", "Si", "Si", "Si", "Si", "Si", "Si", "Si", "Si", "Si", "Si", "Si", "Si", "Si", "Si", "Si", "Si", "Si", "Si", "Si", "Si", "Si", "Si", "Si", "Si", "Si", "Si", "Si", "Si", "Si", "Si", "Si", "Si", "Si", "Si", "Si", "Si", "Si", "Si", "Si", "Si", "Si", "Si", "Si", "Si", "Nb", "Si", "Si", "Si", "Nb", "Ga", "Nb", "Ga", "Nb", "Si", "Nb", "Ga", "Nb", "Nb", "Ga", "Nb", "Ga", "Nb", "Nb", "Ga", "Nb", "Ga", "Nb", "Nb", "Ga", "Nb", "Ga", "Nb", "Nb", "Ga", "Nb", "Ga", "Nb", "Nb", "Ga", "Nb", "Ga"], "cartesian_positions_angstrom": [[-0.694, 3.54, -14.585], [-7.436, 0.326, -14.093], [-3.324, 3.92, -13.973], [-2.49, 1.436, -13.624], [-1.77, 5.58, -13.195], [-5.377, 2.602, -12.969], [-4.481, 5.913, -12.563], [-0.27, 2.302, -12.286], [-7.131, 4.785, -12.11], [-6.48, 0.597, -11.565], [-2.378, 3.625, -11.315], [-3.702, 1.41, -11.235], [-1.273, 0.243, -10.997], [-5.075, 3.868, -10.619], [-3.54, 5.84, -10.176], [-0.468, 4.683, -9.858], [-1.973, 3.296, -8.497], [-0.069, 0.076, -8.453], [-5.622, 3.385, -8.308], [-3.86, 6.619, -8.048], [-7.603, 4.46, -7.512], [-5.818, 1.133, -7.526], [-1.908, 1.135, -7.476], [-3.74, 4.402, -7.375], [-5.77, 1.11, -5.104], [0.0, 4.442, -5.104], [-1.923, 1.11, -5.104], [-3.846, 4.442, -5.104], [-3.846, 2.221, -4.318], [-5.77, 5.552, -4.318], [0.0, 2.221, -4.318], [-1.923, 5.552, -4.318], [-3.846, 2.221, -1.963], [-5.77, 5.552, -1.963], [0.0, 2.221, -1.963], [-1.923, 5.552, -1.963], [-1.923, 3.331, -1.178], [-3.846, 6.662, -1.178], [-5.77, 3.331, -1.178], [0.0, 6.662, -1.178], [-1.923, 3.331, 1.178], [-3.846, 6.662, 1.178], [-5.77, 3.331, 1.178], [0.0, 6.662, 1.178], [0.0, 4.442, 1.963], [-1.923, 1.11, 1.963], [-3.846, 4.442, 1.963], [-5.77, 1.11, 1.963], [0.0, 4.442, 4.318], [-1.923, 1.11, 4.318], [-3.846, 4.442, 4.318], [-5.77, 1.11, 4.318], [-5.77, 5.552, 5.104], [0.0, 2.221, 5.104], [-1.923, 5.552, 5.104], [-3.846, 2.221, 5.104], [-3.85, 2.228, 7.454], [-7.685, 2.194, 7.452], [-1.922, 5.56, 7.463], [-5.796, 5.552, 7.478], [-3.851, 0.01, 8.214], [-1.902, 3.325, 8.218], [-5.782, 3.314, 8.238], [-0.028, 0.001, 8.309], [-3.85, 0.043, 10.556], [-5.793, 3.27, 10.59], [-1.845, 3.299, 10.58], [-0.061, 6.63, 10.702], [-3.823, 4.439, 11.165], [-5.791, 1.047, 11.398], [-7.635, 4.418, 11.552], [-1.986, 1.116, 11.557], [-2.053, 3.468, 13.214], [-4.403, 4.487, 13.415], [-5.61, 0.623, 13.723], [-2.998, 1.152, 13.895], [-6.772, 4.971, 14.014], [-1.331, 6.091, 14.675], [-4.76, 2.627, 15.161], [-7.592, 2.794, 15.239], [-3.938, 5.965, 15.545], [-2.445, 3.835, 15.646], [-6.801, 0.396, 16.105], [-6.045, 4.538, 16.529], [-1.872, 1.488, 16.563], [-0.874, 5.022, 17.264], [-4.54, 1.228, 17.349], [-3.814, 3.739, 17.84], [-2.98, 6.248, 18.157], [-6.601, 2.533, 18.214], [-5.589, 5.857, 18.769], [-1.482, 2.891, 18.852], [-0.693, 0.397, 19.295], [-7.614, 4.541, 19.739], [-3.496, 1.596, 19.86], [-2.532, 4.913, 20.372], [-6.122, 1.234, 20.471], [-5.343, 3.724, 20.898], [-4.572, 6.229, 21.305], [-0.47, 2.531, 21.432], [-7.188, 5.869, 21.952], [-3.07, 2.899, 22.094], [-2.295, 0.393, 22.48], [-1.521, 4.554, 22.925], [-5.105, 1.594, 23.02], [-4.143, 4.911, 23.54], [-0.016, 1.238, 23.656], [-6.94, 3.732, 24.065], [-6.163, 6.24, 24.456]]}, "structure_relaxed_in_r2scan": {"lattice_angstrom": [[0.0, 6.662, 0.0], [-7.693, 0.0, 0.0], [-1.352, -1.056, 39.261]], "species": ["Nb", "Nb", "Ga", "Nb", "Ga", "Nb", "Nb", "Si", "Nb", "Si", "Nb", "Si", "Nb", "Si", "Si", "Si", "Si", "Si", "Si", "Si", "Si", "Si", "Si", "Si", "Si", "Si", "Si", "Si", "Si", "Si", "Si", "Si", "Si", "Si", "Si", "Si", "Si", "Si", "Si", "Si", "Si", "Si", "Si", "Si", "Si", "Si", "Si", "Si", "Si", "Si", "Si", "Si", "Si", "Si", "Si", "Si", "Si", "Si", "Si", "Si", "Si", "Si", "Si", "Si", "Si", "Si", "Si", "Si", "Si", "Si", "Si", "Si", "Nb", "Si", "Si", "Si", "Nb", "Ga", "Nb", "Ga", "Nb", "Si", "Nb", "Ga", "Nb", "Nb", "Ga", "Nb", "Ga", "Nb", "Nb", "Ga", "Nb", "Ga", "Nb", "Nb", "Ga", "Nb", "Ga", "Nb", "Nb", "Ga", "Nb", "Ga", "Nb", "Nb", "Ga", "Nb", "Ga"], "cartesian_positions_angstrom": [[-0.681, 3.554, -14.58], [-7.441, 0.328, -14.095], [-3.34, 3.936, -13.99], [-2.503, 1.451, -13.655], [-1.773, 5.588, -13.206], [-5.388, 2.616, -12.968], [-4.493, 5.931, -12.585], [-0.283, 2.312, -12.313], [-7.134, 4.795, -12.109], [-6.466, 0.625, -11.56], [-2.378, 3.619, -11.348], [-3.72, 1.393, -11.259], [-1.282, 0.24, -11.026], [-5.081, 3.856, -10.631], [-3.522, 5.795, -10.209], [-0.53, 4.727, -9.878], [-1.964, 3.309, -8.482], [-0.067, 0.075, -8.456], [-5.619, 3.364, -8.326], [-3.848, 6.612, -8.082], [-7.595, 4.459, -7.507], [-5.807, 1.118, -7.532], [-1.902, 1.13, -7.47], [-3.745, 4.397, -7.368], [-5.77, 1.11, -5.104], [0.0, 4.442, -5.104], [-1.923, 1.11, -5.104], [-3.846, 4.442, -5.104], [-3.846, 2.221, -4.318], [-5.77, 5.552, -4.318], [0.0, 2.221, -4.318], [-1.923, 5.552, -4.318], [-3.846, 2.221, -1.963], [-5.77, 5.552, -1.963], [0.0, 2.221, -1.963], [-1.923, 5.552, -1.963], [-1.923, 3.331, -1.178], [-3.846, 6.662, -1.178], [-5.77, 3.331, -1.178], [0.0, 6.662, -1.178], [-1.923, 3.331, 1.178], [-3.846, 6.662, 1.178], [-5.77, 3.331, 1.178], [0.0, 6.662, 1.178], [0.0, 4.442, 1.963], [-1.923, 1.11, 1.963], [-3.846, 4.442, 1.963], [-5.77, 1.11, 1.963], [0.0, 4.442, 4.318], [-1.923, 1.11, 4.318], [-3.846, 4.442, 4.318], [-5.77, 1.11, 4.318], [-5.77, 5.552, 5.104], [0.0, 2.221, 5.104], [-1.923, 5.552, 5.104], [-3.846, 2.221, 5.104], [-3.844, 2.233, 7.451], [-7.686, 2.192, 7.445], [-1.919, 5.559, 7.462], [-5.794, 5.55, 7.482], [-3.848, 0.012, 8.205], [-1.894, 3.324, 8.216], [-5.783, 3.303, 8.235], [-0.026, -0.0, 8.311], [-3.84, 0.044, 10.543], [-5.791, 3.266, 10.585], [-1.827, 3.278, 10.568], [-0.057, 6.629, 10.707], [-3.805, 4.431, 11.144], [-5.774, 1.037, 11.415], [-7.636, 4.409, 11.564], [-1.987, 1.116, 11.552], [-2.062, 3.554, 13.307], [-4.456, 4.46, 13.356], [-5.569, 0.608, 13.742], [-2.954, 1.202, 13.9], [-6.788, 4.967, 14.004], [-1.329, 6.095, 14.687], [-4.76, 2.639, 15.173], [-7.603, 2.829, 15.279], [-3.925, 5.958, 15.512], [-2.448, 3.839, 15.699], [-6.813, 0.422, 16.111], [-6.048, 4.553, 16.53], [-1.86, 1.499, 16.578], [-0.871, 5.038, 17.273], [-4.546, 1.225, 17.341], [-3.829, 3.742, 17.859], [-2.987, 6.241, 18.154], [-6.581, 2.552, 18.244], [-5.604, 5.876, 18.768], [-1.487, 2.9, 18.864], [-0.699, 0.405, 19.304], [-7.621, 4.551, 19.758], [-3.5, 1.59, 19.873], [-2.543, 4.926, 20.388], [-6.125, 1.242, 20.485], [-5.346, 3.73, 20.922], [-4.586, 6.232, 21.319], [-0.466, 2.538, 21.457], [-7.203, 5.87, 21.954], [-3.067, 2.902, 22.099], [-2.31, 0.397, 22.505], [-1.523, 4.56, 22.945], [-5.1, 1.6, 23.041], [-4.159, 4.907, 23.54], [-0.015, 1.236, 23.664], [-6.941, 3.726, 24.07], [-6.164, 6.237, 24.468]]}}, {"contact_face": "(110)", "contact_strains_percent": [-1.5, -5.1], "area_angstrom2": 64.1, "formula": "Ga16Nb36Si77", "electron_barrier_eV": 0.32, "hole_barrier_eV": 0.8, "interface_energy_J_per_m2": 0.44, "rough_electron_barriers_at_the_semiconductors_upper_and_lower_faces_from_the_field_in_its_middle_eV": [0.21, 0.43], "depth_of_the_deepest_atom_whose_bonding_differs_from_the_bulks_angstrom": 4.0, "k_mesh": [4, 4, 1], "largest_force_eV_per_angstrom": 0.08, "relaxation_settled": true, "thickest_mixed_layer_angstrom": 2.2, "contact_atoms": 52, "contact_atoms_over_3.6_angstrom_from_the_semiconductors": 32, "structure_from_the_learned_potential": {"lattice_angstrom": [[0.0, 6.662, 0.0], [-9.616, -3.331, 0.0], [0.947, -2.781, 35.952]], "species": ["Ga", "Ga", "Ga", "Nb", "Ga", "Nb", "Nb", "Nb", "Ga", "Ga", "Nb", "Nb", "Nb", "Nb", "Nb", "Nb", "Nb", "Nb", "Si", "Si", "Si", "Si", "Si", "Si", "Si", "Si", "Si", "Nb", "Nb", "Si", "Si", "Si", "Si", "Si", "Si", "Si", "Si", "Si", "Si", "Si", "Si", "Si", "Si", "Si", "Si", "Si", "Si", "Si", "Si", "Si", "Si", "Si", "Si", "Si", "Si", "Si", "Si", "Si", "Si", "Si", "Si", "Si", "Si", "Si", "Si", "Si", "Si", "Si", "Si", "Si", "Si", "Si", "Si", "Si", "Si", "Si", "Si", "Si", "Si", "Si", "Si", "Si", "Si", "Si", "Si", "Si", "Si", "Si", "Si", "Nb", "Si", "Si", "Nb", "Si", "Si", "Si", "Si", "Si", "Si", "Nb", "Nb", "Nb", "Nb", "Nb", "Nb", "Nb", "Nb", "Ga", "Ga", "Nb", "Nb", "Nb", "Nb", "Ga", "Ga", "Ga", "Ga", "Ga", "Ga", "Nb", "Nb", "Nb", "Nb", "Nb", "Nb", "Nb", "Nb", "Ga", "Ga"], "cartesian_positions_angstrom": [[-3.163, -0.417, -15.661], [-3.16, 2.999, -15.656], [-0.772, 6.246, -15.638], [-5.086, 1.296, -15.65], [-0.771, 3.0, -15.63], [-5.123, 4.62, -15.62], [-8.47, -2.033, -15.607], [-8.431, 1.292, -15.57], [-6.764, -0.366, -14.313], [-6.78, 2.964, -14.304], [-1.98, 1.284, -13.969], [-1.965, 4.616, -13.735], [-4.31, -0.42, -13.178], [-4.324, 2.992, -13.171], [-9.228, 2.948, -13.123], [-9.197, -0.282, -13.108], [-6.403, 1.298, -12.263], [-7.01, -2.011, -12.243], [-1.933, -0.229, -11.859], [-1.907, 2.722, -11.86], [-3.373, 4.582, -11.314], [-3.842, 1.304, -11.256], [-9.308, -1.911, -11.027], [-8.069, 2.58, -10.742], [-5.349, -0.703, -10.678], [-5.536, 3.282, -10.602], [-7.883, 0.023, -10.564], [-0.815, 4.563, -10.461], [-1.815, 1.186, -9.692], [-3.993, -0.091, -8.638], [-9.401, 3.198, -8.62], [-1.933, 3.436, -8.298], [-5.646, 3.253, -8.236], [-7.691, -0.09, -8.202], [-7.62, -2.326, -7.506], [-5.735, 1.04, -7.489], [-9.574, 1.092, -7.465], [-3.831, 4.495, -7.456], [-1.882, 1.17, -7.347], [-7.693, -2.221, -5.104], [-3.846, 4.442, -5.104], [-5.77, 1.11, -5.104], [0.0, 4.442, -5.104], [-1.923, 1.11, -5.104], [-5.77, -1.11, -4.318], [-1.923, 5.552, -4.318], [-3.846, 2.221, -4.318], [-7.693, 2.221, -4.318], [0.0, 2.221, -4.318], [-5.77, -1.11, -1.963], [-1.923, 5.552, -1.963], [-3.846, 2.221, -1.963], [-7.693, 2.221, -1.963], [0.0, 2.221, -1.963], [-3.846, 0.0, -1.178], [0.0, 6.662, -1.178], [-1.923, 3.331, -1.178], [-5.77, 3.331, -1.178], [-7.693, 0.0, -1.178], [-3.846, 0.0, 1.178], [0.0, 6.662, 1.178], [-1.923, 3.331, 1.178], [-5.77, 3.331, 1.178], [-7.693, 0.0, 1.178], [-1.923, 1.11, 1.963], [-7.693, -2.221, 1.963], [0.0, 4.442, 1.963], [-3.846, 4.442, 1.963], [-5.77, 1.11, 1.963], [-1.923, 1.11, 4.318], [-7.693, -2.221, 4.318], [0.0, 4.442, 4.318], [-3.846, 4.442, 4.318], [-5.77, 1.11, 4.318], [0.0, 2.221, 5.104], [-5.77, -1.11, 5.104], [-7.693, 2.221, 5.104], [-1.923, 5.552, 5.104], [-3.846, 2.221, 5.104], [-1.932, 5.595, 7.426], [-3.902, 2.182, 7.438], [-9.612, -1.062, 7.44], [-7.652, 2.173, 7.442], [-5.776, -1.161, 7.588], [-1.989, 3.356, 8.109], [-9.568, 3.349, 8.111], [-3.807, 0.009, 8.389], [-7.738, 0.0, 8.426], [-5.779, 3.248, 8.409], [-7.538, 2.086, 10.344], [-2.09, 3.71, 10.411], [-9.576, -2.961, 10.416], [-4.132, 2.097, 10.398], [-9.258, 0.068, 10.472], [-2.415, 0.043, 10.472], [-7.344, -1.588, 10.952], [-4.354, 5.07, 10.96], [-5.84, 0.363, 11.397], [-5.847, 3.388, 11.693], [-1.126, 1.878, 12.038], [-0.917, 5.207, 12.047], [-3.509, 0.157, 12.812], [-8.166, 0.158, 12.816], [-3.435, 3.506, 12.862], [-8.242, 3.506, 12.862], [-5.845, -1.466, 13.477], [-5.84, 1.807, 13.574], [-1.065, 0.195, 14.056], [-0.997, 3.521, 14.056], [-2.71, 5.163, 15.302], [-8.98, -1.499, 15.318], [-8.957, 1.853, 15.31], [-2.713, 1.853, 15.328], [-4.656, 3.517, 15.336], [-7.026, 3.523, 15.337], [-4.644, 0.164, 15.339], [-7.037, 0.159, 15.341], [-1.024, 3.528, 16.553], [-1.036, 0.156, 16.552], [-5.847, 1.839, 17.113], [-5.84, -1.489, 17.131], [-3.436, 3.509, 17.822], [-3.439, 0.177, 17.825], [-8.24, 3.506, 17.829], [-8.237, 0.177, 17.83], [-1.016, 1.841, 18.499], [-1.014, 5.174, 18.571], [-5.84, 3.505, 19.11], [-5.844, 0.181, 19.114]]}, "structure_relaxed_in_r2scan": {"lattice_angstrom": [[0.0, 6.662, 0.0], [-9.616, -3.331, 0.0], [0.952, -2.763, 36.008]], "species": ["Ga", "Ga", "Ga", "Nb", "Ga", "Nb", "Nb", "Nb", "Ga", "Ga", "Nb", "Nb", "Nb", "Nb", "Nb", "Nb", "Nb", "Nb", "Si", "Si", "Si", "Si", "Si", "Si", "Si", "Si", "Si", "Nb", "Nb", "Si", "Si", "Si", "Si", "Si", "Si", "Si", "Si", "Si", "Si", "Si", "Si", "Si", "Si", "Si", "Si", "Si", "Si", "Si", "Si", "Si", "Si", "Si", "Si", "Si", "Si", "Si", "Si", "Si", "Si", "Si", "Si", "Si", "Si", "Si", "Si", "Si", "Si", "Si", "Si", "Si", "Si", "Si", "Si", "Si", "Si", "Si", "Si", "Si", "Si", "Si", "Si", "Si", "Si", "Si", "Si", "Si", "Si", "Si", "Si", "Nb", "Si", "Si", "Nb", "Si", "Si", "Si", "Si", "Si", "Si", "Nb", "Nb", "Nb", "Nb", "Nb", "Nb", "Nb", "Nb", "Ga", "Ga", "Nb", "Nb", "Nb", "Nb", "Ga", "Ga", "Ga", "Ga", "Ga", "Ga", "Nb", "Nb", "Nb", "Nb", "Nb", "Nb", "Nb", "Nb", "Ga", "Ga"], "cartesian_positions_angstrom": [[-3.168, -0.421, -15.69], [-3.161, 3.018, -15.681], [-0.759, 6.23, -15.669], [-5.081, 1.304, -15.678], [-0.756, 3.026, -15.658], [-5.127, 4.629, -15.61], [-8.477, -2.026, -15.637], [-8.398, 1.3, -15.607], [-6.758, -0.358, -14.328], [-6.78, 2.974, -14.321], [-1.982, 1.283, -13.996], [-1.97, 4.625, -13.721], [-4.305, -0.415, -13.193], [-4.328, 3.005, -13.192], [-9.222, 2.972, -13.16], [-9.186, -0.242, -13.152], [-6.441, 1.315, -12.255], [-6.986, -2.002, -12.229], [-1.892, -0.192, -11.844], [-1.905, 2.688, -11.885], [-3.354, 4.583, -11.319], [-3.868, 1.29, -11.275], [-9.348, -1.863, -11.096], [-8.117, 2.594, -10.759], [-5.342, -0.702, -10.674], [-5.512, 3.277, -10.616], [-7.855, 0.003, -10.558], [-0.811, 4.523, -10.463], [-1.835, 1.19, -9.679], [-3.995, -0.118, -8.655], [-9.429, 3.207, -8.628], [-1.931, 3.465, -8.276], [-5.65, 3.25, -8.239], [-7.706, -0.082, -8.194], [-7.627, -2.332, -7.52], [-5.728, 1.028, -7.497], [-9.58, 1.115, -7.458], [-3.837, 4.492, -7.455], [-1.844, 1.255, -7.342], [-7.693, -2.221, -5.104], [-3.846, 4.442, -5.104], [-5.77, 1.11, -5.104], [0.0, 4.442, -5.104], [-1.923, 1.11, -5.104], [-5.77, -1.11, -4.318], [-1.923, 5.552, -4.318], [-3.846, 2.221, -4.318], [-7.693, 2.221, -4.318], [0.0, 2.221, -4.318], [-5.77, -1.11, -1.963], [-1.923, 5.552, -1.963], [-3.846, 2.221, -1.963], [-7.693, 2.221, -1.963], [0.0, 2.221, -1.963], [-3.846, 0.0, -1.178], [0.0, 6.662, -1.178], [-1.923, 3.331, -1.178], [-5.77, 3.331, -1.178], [-7.693, 0.0, -1.178], [-3.846, 0.0, 1.178], [0.0, 6.662, 1.178], [-1.923, 3.331, 1.178], [-5.77, 3.331, 1.178], [-7.693, 0.0, 1.178], [-1.923, 1.11, 1.963], [-7.693, -2.221, 1.963], [0.0, 4.442, 1.963], [-3.846, 4.442, 1.963], [-5.77, 1.11, 1.963], [-1.923, 1.11, 4.318], [-7.693, -2.221, 4.318], [0.0, 4.442, 4.318], [-3.846, 4.442, 4.318], [-5.77, 1.11, 4.318], [0.0, 2.221, 5.104], [-5.77, -1.11, 5.104], [-7.693, 2.221, 5.104], [-1.923, 5.552, 5.104], [-3.846, 2.221, 5.104], [-1.952, 5.565, 7.451], [-3.942, 2.137, 7.419], [-9.61, -1.095, 7.458], [-7.632, 2.126, 7.421], [-5.78, -1.143, 7.543], [-2.026, 3.304, 8.151], [-9.543, 3.299, 8.152], [-3.838, -0.051, 8.449], [-7.721, -0.07, 8.481], [-5.786, 3.281, 8.338], [-7.561, 2.184, 10.155], [-2.076, 3.771, 10.45], [-9.557, -2.908, 10.456], [-4.072, 2.197, 10.192], [-9.223, 0.131, 10.502], [-2.418, 0.11, 10.503], [-7.317, -1.53, 11.019], [-4.349, 5.122, 11.02], [-5.825, 0.44, 11.382], [-5.832, 3.35, 11.659], [-1.109, 1.914, 12.04], [-0.918, 5.242, 12.066], [-3.51, 0.214, 12.836], [-8.131, 0.223, 12.839], [-3.414, 3.514, 12.883], [-8.234, 3.53, 12.879], [-5.825, -1.452, 13.447], [-5.821, 1.842, 13.652], [-1.057, 0.238, 14.077], [-0.974, 3.54, 14.076], [-2.675, 5.19, 15.311], [-8.993, -1.464, 15.378], [-8.929, 1.886, 15.308], [-2.698, 1.882, 15.38], [-4.632, 3.572, 15.364], [-7.018, 3.586, 15.359], [-4.62, 0.166, 15.372], [-7.028, 0.157, 15.376], [-1.008, 3.583, 16.599], [-1.019, 0.156, 16.596], [-5.838, 1.869, 17.091], [-5.817, -1.464, 17.175], [-3.424, 3.541, 17.847], [-3.424, 0.206, 17.854], [-8.22, 3.527, 17.854], [-8.225, 0.201, 17.862], [-1.016, 1.866, 18.523], [-0.991, 5.199, 18.647], [-5.824, 3.507, 19.131], [-5.826, 0.228, 19.133]]}}], "notes_on_the_results": {"notes": ["in all of its cells the two crystals have mixed, so the interface isn't abrupt: the barrier there is that of the mixed layer found, and not of the contact's own crystal and face, and the interface energy includes the heat of that reaction, as far as this thin cell and short search let it go", "the search could add or remove atoms at the chemical potentials given, as if from a reservoir, and the interface energy includes what that gained; had the two crystals been their only source, with pure elements left over, the same cells would give 0.88 J/m², or less if those elements reacted in turn"]}, "run_times": ["structure search with the learned potential PET-MAD, 3 runs (109 to 206 atoms): 485 to 899 s each on 16 vCPUs (AMD EPYC, Intel Xeon).", "r²SCAN relaxation in our DFT code, 2 runs (109 to 129 atoms): 81 to 141 s each on 16 vCPUs (AMD EPYC, Intel Xeon).", "r²SCAN single point in our DFT code (109 atoms): 305 s on 16 vCPUs (AMD EPYC).", "r²SCAN single point in our DFT code (129 atoms): 158 s on 16 vCPUs (AMD EPYC)."]}